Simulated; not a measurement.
{"formula": "YbS", "space_group": "Fm-3m", "property": "the electronic and static permittivities, Born charges and optical vibrations at Γ", "method": {"name": "the dielectric response, starting from the crystal as relaxed in HSEsol", "program": "our DFT code", "run_in": "HSEsol", "as_run": ["Our DFT code calculated the response to a field and the vibrations at Γ by perturbation theory in HSEsol, for the relaxed crystal."], "by_quantity": ["birefringence: HSEsol, of the electrons alone, at long wavelengths; in size", "refractive index: HSEsol, of the electrons alone, at long wavelengths"], "in_general": "Perturbation theory gives the electronic permittivity and, except in most magnets, the Born charges. Where it can't take the ground state's functional, another stands in. Harmonic vibrations give the ions' part. Against measurements, r²SCAN's electronic permittivity was typically 5% off (HSE06's 2%), at worst 31% high or 66% low, and the top frequency 3%. Across 120 crystals, r²SCAN's static permittivity was typically 4% off below 20, and 21% above. Our DFT code gives the electrons' response and force constants. A repeat uses VASP. Our own scripts take slopes where runs give only forces or Berry phases, impose symmetry and sum rules, find the modes, and apply Gonze and Lee's formulas."}, "notes": ["Our DFT code calculated the response to a field and the vibrations at Γ by perturbation theory in HSEsol, for the relaxed crystal."], "structure": {"cell": {"a": 5.633}, "sites": [["Yb", "4a", 0, 0, 0], ["S", "4b", 0.5, 0.5, 0.5]], "relaxed_in": "HSEsol", "starting_structure": "a measured one from the Crystallography Open Database"}, "values": {"electronic_permittivity": 7.09, "static_permittivity": 13.5, "refractive_index": 2.663, "birefringence": 0, "lowest_optical_vibration_at_Γ_in_cm⁻¹": 196, "highest_vibration_at_Γ_without_the_longitudinal_shift_in_cm⁻¹": 196, "highest_vibration_at_Γ_with_the_longitudinal_shift_in_cm⁻¹": 270}, "notes_on_the_results": {"notes": ["Electronic permittivity ε∞, with the ions held: 7.09. Well below the gap and above the vibrations, the mean gives a refractive index of 2.663.", "Born charges in e, as means over directions: Yb +2.46, S −2.46.", "Static permittivity, with the ions free and the cell held: 13.5. The ions' part comes from the vibration at 196 cm⁻¹, whose kinetic energy is 84% S and 16% Yb.", "Optical vibrations at Γ, without the longitudinal shift, in cm⁻¹: 196* (×3). Those marked * are infrared-active. With the field that a long polar wave brings, the highest frequency in any direction is 270 cm⁻¹."]}, "run_times": {"this_calculation": ["Our DFT code, HSEsol DFPT Γ-point phonons with their ground state (2 atoms, 1,024 k-points): 59 s on 32 vCPUs (AMD EPYC).", "Our DFT code, HSEsol single point (2 atoms, 6×6×6 k-mesh): 6 s on 16 vCPUs (Intel Xeon).", "Our DFT code, HSEsol DFPT permittivity and Born charges with their ground state (2 atoms, 6×6×6 k-mesh, 8×8×8 k-mesh for the field's response in a reduced basis, 4×4×4 k-mesh for the exact exchange in that response): 1.8 min on 16 vCPUs (Intel Xeon).", "Together these used 61 vCPU-minutes."]}}